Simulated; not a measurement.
{"formula": "BaMgPdAl", "space_group": "R3m", "property": "electric field gradients and quadrupole couplings", "method": {"name": "r²SCAN", "program": "our DFT code", "known_error": "In our tests on 74 crystals, 83 quadrupole couplings of various elements lay typically 10% from the measured ones, and within 25% four times in five, though small ones can be far off."}, "notes": ["The gradients are for atoms at rest. Vzz is the tensor's principal value of largest size. A coupling is the size of eQVzz/h, for the isotope's tabulated quadrupole moment Q (Stone, IAEA, INDC(NDS)-0833, 2021).", "The gradient at Pd is what is left of large parts that cancel. In our repeats of gradients over 0.3 × 10²¹ V/m² that passed our other checks, our DFT code's and VASP's sizes differed by over a quarter at 3 of 36 sites of Pd and 12 of 55 of Pt."], "caution": "Some of these results are doubtful; see the notes after them.", "values": {"sites": {"Ba": {"Vzz_1e21_V_per_m2": -10.1, "asymmetry": 0.0, "isotope": "137Ba", "quadrupole_coupling_size_MHz": 57.5, "highest_NQR_line_MHz": 28.7}, "Mg": {"Vzz_1e21_V_per_m2": 2.8, "asymmetry": 0.0, "isotope": "25Mg", "quadrupole_coupling_size_MHz": 13.5, "highest_NQR_line_MHz": 4.05}, "Pd": {"Vzz_1e21_V_per_m2": 3.79, "asymmetry": 0.0, "isotope": "105Pd", "quadrupole_coupling_size_MHz": 60.5, "highest_NQR_line_MHz": 18.2}, "Al": {"Vzz_1e21_V_per_m2": 3.55, "asymmetry": 0.0, "Vzz_axis": "along c", "isotope": "27Al", "quadrupole_coupling_size_MHz": 12.6, "highest_NQR_line_MHz": 3.77}}}, "structure": {"cell": {"a": 4.509, "c": 18.626}, "sites": [["Ba", "3a", 0, 0, 0], ["Mg", "3a", 0, 0, 0.186], ["Pd", "3a", 0, 0, 0.4755], ["Al", "3a", 0, 0, 0.7987]], "relaxed_in": "r²SCAN", "starting_structure": "a calculated one from the Alexandria database"}, "ground_state": {"method": "r²SCAN", "program": "our DFT code", "energy_above_hull_meV_per_atom": 101, "magnetic_order": "none"}, "notes_on_the_results": {"notes": ["By Löwdin's projections, Al's p orbital along the axis of Vzz holds 0.79 electrons, and the two across it 0.95 each on average. These counts move charge from anions to cations, so they compare only between sites with like neighbours, and to about 0.03 electron. In our tests an imbalance of under 0.2 electron followed the gradient poorly.", "At Ba, Mg and Pd, a coarser mesh of k-points may change the gradient by up to a quarter, or by 0.04 × 10²¹ V/m² where it is small."]}, "run_times": {"this_property": ["Our DFT code, r²SCAN single point with electric field gradients, 2 runs (4 atoms): 10 s (4,000 k-points) and 26 s (10,584 k-points) on 16 vCPUs (Intel Xeon).", "Our DFT code, r²SCAN single point (4 atoms, 2,646 k-points): 52 s on 4 vCPUs (Intel Xeon).", "Together these used 13 vCPU-minutes."]}}